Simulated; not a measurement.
{"title": "SiH₄(g) → SiH₃* + H*, at the two atoms of one dimer (bare Ge and bare Ge) on Si₀.₇₅Ge₀.₂₅(001)-2×1, strained to the lattice of Si (−1.0%)", "sort": "dissociative adsorption", "process": "epitaxy on Si₀.₇₅Ge₀.₂₅ from the vapour, or its doping, pretreatment or contamination", "equation": "SiH₄(g) → SiH₃* + H*", "surface": "Si₀.₇₅Ge₀.₂₅(001)-2×1, strained to the lattice of Si (−1.0%): rows of dimers, eight to a cell. It is clean. The site is the two atoms of one dimer (Ge and Ge), which are bare. In the equation, * marks a group on the surface.", "molecules": ["silane"], "series": [{"series": "dissociative adsorption, as the crystal changes (reaction: SiH₄(g) → SiH₃* + H*; face: (001)-2×1; cover of the other sites: none; strain: that of growth on Si; at the two atoms of one dimer (bare Ge and bare Ge))", "what_changes": "the crystal", "here": "Si₀.₇₅Ge₀.₂₅"}, {"series": "dissociative adsorption, as the site's atoms change (reaction: SiH₄(g) → SiH₃* + H*; crystal: Si₀.₇₅Ge₀.₂₅; face: (001)-2×1; cover of the other sites: none; site: the two atoms of one dimer; strain: that of growth on Si)", "what_changes": "the site's atoms", "here": "at the two atoms of one dimer (bare Ge and bare Ge)"}, {"series": "dissociative adsorption, as the reaction changes (crystal: Si₀.₇₅Ge₀.₂₅; face: (001)-2×1; cover of the other sites: none; strain: that of growth on Si; at the two atoms of one dimer (bare Ge and bare Ge))", "what_changes": "the reaction", "here": "SiH₄(g) → SiH₃* + H*"}], "method": {"slab": "The slab has 7 atomic layers, and was built, before its strain, at the weighted mean of the r²SCAN+rVV10 lattice constants of Si and Ge. Its atoms are in one fixed random arrangement, apart from the site's, and other arrangements would give other values. Its lowest two layers are held, as is the underside's ending of H. The top's reconstruction and cover were chosen, and weren't tested against others. For this record DFT relaxed all but the 64 held atoms of the slab's 144 (Ge₂₉Si₈₃H₃₂), in a periodic cell of 15.37 by 15.37 Å at 90° (2.36 nm²) that is 25 Å high.", "dft": "Plane-wave PAW DFT in our DFT code, with a cutoff of 510 eV (around which the plane waves fade out), the single k-point (0.25, 0.25), Gaussian smearing of 0.02 eV and a dipole correction. Each gas is one molecule in a box, at the same cutoff. Structures were converged on r²SCAN+rVV10's own forces, to 0.03 eV/Å unless a doubt says otherwise, by our optimiser, in which a learned potential only chooses the next point. Each energy is then a single point with a search for lower electronic states, magnetic ones included. The values in HSE06-D3(BJ), rev-vdW-DF2 and RPBE are such single points on r²SCAN+rVV10's structures, and not those methods' own minima or saddles. RPBE has no dispersion term, so can put a state that dispersion binds, as it does a large adsorbed molecule, far too high.", "search": "Paths were searched with the potential PET-MAD (PET-MAD-S 1.6, learned from r²SCAN without spin), with D3(BJ) added. From 2 choices of reacting atoms it relaxed 206 poses with the bonds half made, tried to climb from 22 of them to saddles, and drove the bonds from 36 other starts, and found 23 paths, repeats included. Some of those tries were on this slab with its other bare atoms of group IV capped by H, since the potential can let them catch the fragments. A saddle from there was only a first guess on the bare slab. 3 of the lowest paths were then tried in DFT. The record gives one that runs downhill from the gas if there is one, and otherwise the lowest, preferring those without side reactions. Each saddle has a negative curvature in DFT, and was followed down on both sides. A lower path, or another reaction altogether, may exist. Any barrier between the gas and the path's start wasn't searched for in DFT.", "zero_point_terms": "They are harmonic, from the vibrations of 11 atoms at and around the reacting bonds, with all the others held. Each is for r²SCAN+rVV10's own states, and needn't suit a method whose value is between others.", "warnings": "The optimiser's points go through the program's interface for dynamics, which can warn of a trajectory's energy whenever the search jumps to an unrelated structure. A real change of electronic state at a given structure shows against its single point, and is then listed as a doubt."}, "known_errors": ["This sort of step missed our check against measurements. Against 3 measured activation energies of hydrides' and HCl's sticking on Si(001) and Ge(001), with zero-point terms added and the lowest of our mechanisms for each, r²SCAN+rVV10 was off by 0.33 eV on average (98% of their mean size), and too low in each. On the same structures the error was 0.26 eV (77%) in HSE06-D3(BJ), 0.21 eV (62%) in rev-vdW-DF2, 0.19 eV (57%) in RPBE. An apparent activation energy of sticking is only a rough measure of the saddle's energy from the gas.", "In 94 random steps of this kind, a second search with two to four times the tries found a path more than 0.1 eV lower, or one with no barrier, in 6, where barriers averaged 1.0 eV. Six slower ones hadn't ended, and neither search can find a mechanism that wasn't among its routes.", "On our structures, mostly of non-metals, VASP's single points repeated 133 of r²SCAN+rVV10's barriers to 0.008 eV on average (1% of their mean size), and 159 reaction energies to 0.012 eV (1%). A finer k-mesh moved such values by under 0.01 eV on average (under 1%), and by 0.17 eV at most.", "Energies are electronic ones, extrapolated to no smearing, with no zero-point, thermal or entropy terms and no spin–orbit coupling. They hold for this slab and coverage, and the slab's size wasn't varied for this case."], "reacting_bonds": {"site_and_mechanism": "SiH₃ goes to a surface Ge atom and H to the other", "bonds_to_form": ["Si145–Ge12", "H146–Ge11"], "bonds_to_break": ["Si145–H146"]}, "outcome": "One saddle was found on the path.", "values": [{"quantity": "barrier", "definition": "The energy of the saddle less that of the adsorbed complex. The path itself starts 0.03 eV above the latter, and no barrier between those two was calculated.", "eV": {"r²SCAN+rVV10": 0.59, "HSE06-D3(BJ)": 0.7, "rev-vdW-DF2": 0.72, "RPBE": 0.57}, "agreement": "The slab's 3 methods with dispersion span 0.13 eV, or 22% of r²SCAN+rVV10's value.", "zero_point_term_to_add_eV": {"r²SCAN+rVV10": -0.04}}, {"quantity": "saddle's energy from the gas", "definition": "The energy of the saddle less that of the reactants apart. It's negative where the saddle lies below the gas's level.", "eV": {"r²SCAN+rVV10": 0.2, "HSE06-D3(BJ)": 0.19, "rev-vdW-DF2": 0.39, "RPBE": 0.76}, "agreement": "The slab's 3 methods with dispersion agree on the sign, and span 0.20 eV, or 100% of r²SCAN+rVV10's value. RPBE, without dispersion, has the same sign as r²SCAN+rVV10.", "zero_point_term_to_add_eV": {"r²SCAN+rVV10": -0.01}}, {"quantity": "reverse barrier", "definition": "The energy of the saddle less that of the path's end.", "eV": {"r²SCAN+rVV10": 1.79, "HSE06-D3(BJ)": 1.85, "rev-vdW-DF2": 1.65, "RPBE": 1.65}, "agreement": "The slab's 3 methods with dispersion span 0.20 eV, or 11% of r²SCAN+rVV10's value.", "zero_point_term_to_add_eV": {"r²SCAN+rVV10": -0.05}}, {"quantity": "largest rise", "definition": "Each method's own largest rise from one state to a later one, between the reactants and the products, among the states that it calculated. In r²SCAN+rVV10 it's from the adsorbed complex to the saddle.", "eV": {"r²SCAN+rVV10": 0.59, "HSE06-D3(BJ)": 0.7, "rev-vdW-DF2": 0.72, "RPBE": 0.76}, "agreement": "The slab's 3 methods with dispersion span 0.13 eV, or 22% of r²SCAN+rVV10's value.", "zero_point_term_to_add_eV": {"r²SCAN+rVV10": -0.04}}, {"quantity": "adsorption energy", "definition": "The energy of the adsorbed complex less that of the reactants apart. It's negative where the gas binds, before it reacts. Only places near the reacting sites were searched.", "eV": {"r²SCAN+rVV10": -0.39, "HSE06-D3(BJ)": -0.51, "rev-vdW-DF2": -0.33, "RPBE": 0.19}, "agreement": "The slab's 3 methods with dispersion agree on the sign, and span 0.18 eV, or 46% of r²SCAN+rVV10's value. RPBE, without dispersion, has the opposite sign to r²SCAN+rVV10.", "zero_point_term_to_add_eV": {"r²SCAN+rVV10": 0.03}}, {"quantity": "reaction energy", "definition": "The energy of the path's end less that of the reactants apart. It's negative where the step releases energy. The product is the minimum in which this path ends, and may not be the lowest.", "eV": {"r²SCAN+rVV10": -1.59, "HSE06-D3(BJ)": -1.66, "rev-vdW-DF2": -1.26, "RPBE": -0.89}, "agreement": "The slab's 3 methods with dispersion agree on the sign, and span 0.40 eV, or 25% of r²SCAN+rVV10's value. RPBE, without dispersion, has the same sign as r²SCAN+rVV10.", "zero_point_term_to_add_eV": {"r²SCAN+rVV10": 0.04}}], "rate_constants": {"about": "log₁₀ of rates in s⁻¹ over one saddle at one site, by harmonic transition-state theory. Each takes its method's energies, and r²SCAN+rVV10's quantum vibrations of the atoms that the zero-point terms cover, with those under 50 cm⁻¹ raised to that. The spread is that of the methods with dispersion. It isn't the whole error, since tunnelling, other paths, anharmonic motion and the other atoms' entropy are left out. None is given where a barrier is too low for the theory, or from a molecule that the method binds by under 3kT. They haven't been checked against measurements, and aren't rates of growth or etching.", "tables": [{"of": "From the gas over the saddle. It's for a free site and an ideal gas at 1 Torr, and holds while adsorbed molecules mostly desorb again. None is given where they would mostly fill the site.", "rates": [{"celsius": 400, "log10_per_second": {"r²SCAN+rVV10": 1.5, "HSE06-D3(BJ)": 1.5, "rev-vdW-DF2": 0.1, "RPBE": -2.7}, "spread_in_decades": 1.4}, {"celsius": 600, "log10_per_second": {"r²SCAN+rVV10": 2.0, "HSE06-D3(BJ)": 2.0, "rev-vdW-DF2": 0.9, "RPBE": -1.3}, "spread_in_decades": 1.1}, {"celsius": 800, "log10_per_second": {"r²SCAN+rVV10": 2.3, "HSE06-D3(BJ)": 2.3, "rev-vdW-DF2": 1.4, "RPBE": -0.3}, "spread_in_decades": 0.9}, {"celsius": 1000, "log10_per_second": {"r²SCAN+rVV10": 2.6, "HSE06-D3(BJ)": 2.6, "rev-vdW-DF2": 1.8, "RPBE": 0.3}, "spread_in_decades": 0.8}]}, {"of": "From the adsorbed complex over the saddle. The molecule can desorb instead, so this doesn't rank gases by how readily they react.", "rates": [{"celsius": 400, "log10_per_second": {"r²SCAN+rVV10": 8.2, "HSE06-D3(BJ)": 7.3, "rev-vdW-DF2": 7.3, "RPBE": null}, "spread_in_decades": 0.9}, {"celsius": 600, "log10_per_second": {"r²SCAN+rVV10": 9.2, "HSE06-D3(BJ)": 8.5, "rev-vdW-DF2": 8.4, "RPBE": null}, "spread_in_decades": 0.8}, {"celsius": 800, "log10_per_second": {"r²SCAN+rVV10": 9.8, "HSE06-D3(BJ)": 9.2, "rev-vdW-DF2": 9.2, "RPBE": null}, "spread_in_decades": 0.6}, {"celsius": 1000, "log10_per_second": {"r²SCAN+rVV10": 10.2, "HSE06-D3(BJ)": 9.7, "rev-vdW-DF2": null, "RPBE": null}}]}, {"of": "Backwards from the path's end over the saddle.", "rates": [{"celsius": 400, "log10_per_second": {"r²SCAN+rVV10": -0.2, "HSE06-D3(BJ)": -0.7, "rev-vdW-DF2": 0.9, "RPBE": 0.9}, "spread_in_decades": 1.6}, {"celsius": 600, "log10_per_second": {"r²SCAN+rVV10": 2.9, "HSE06-D3(BJ)": 2.5, "rev-vdW-DF2": 3.7, "RPBE": 3.7}, "spread_in_decades": 1.2}, {"celsius": 800, "log10_per_second": {"r²SCAN+rVV10": 4.8, "HSE06-D3(BJ)": 4.5, "rev-vdW-DF2": 5.4, "RPBE": 5.4}, "spread_in_decades": 0.9}, {"celsius": 1000, "log10_per_second": {"r²SCAN+rVV10": 6.1, "HSE06-D3(BJ)": 5.8, "rev-vdW-DF2": 6.6, "RPBE": 6.6}, "spread_in_decades": 0.8}]}]}, "notes": ["HSE06-D3(BJ)'s values are less sure, since the program warned of the surface before the step, the saddle, the path's end and the adsorbed complex (dispersion reference change)."], "states": {"about": "All of these are r²SCAN+rVV10's, unless a key names another method. An atom's number is its place in the cell, and a bonded neighbour is any atom within about 1.3 times the sum of the covalent radii, which at a saddle can be a mere contact. Energies count from the surface before the step, with any arriving gas far away. An imaginary wavenumber is from DFT's curvature along a direction that the optimiser's model gave, so its size is a lower limit. Stiff vibrations are the harmonic ones above 1300 cm⁻¹, of the atoms around the reacting bonds alone. Bader's charges are left out where their basins were doubtful, and on a slab with covalent bonds between like atoms, where their signs can mislead. Löwdin's are on another scale, and are too positive by the electrons that their orbitals miss, as their mean shows. A slab's gap and edges are those of the whole thin slab at its k-points, surface states and underside included, so they aren't the material's own. Those points omit Γ, so they can overstate even the slab's gap, and serve only to compare states. Where a molecule has no bound empty level, its LUMO is a state of its box. The dipole is the whole cell's, and is positive where its positive end is on top.", "in_order": [{"state": "the surface before the step", "is": "a minimum", "bonded_neighbours_Å": {"Ge11": "Si27 2.37, Ge23 2.41, Ge12 2.50", "Ge12": "Si28 2.46, Si24 2.47, Ge11 2.50"}, "loewdin_charges_e": {"Ge11": 0.2, "Ge12": -0.13, "mean of all atoms": 0.04}, "gap_eV": {"r²SCAN+rVV10": 0.71, "HSE06-D3(BJ)": 1.09}, "band_edges_from_the_vacuum_eV": {"r²SCAN+rVV10": {"highest_filled": -5.32, "lowest_empty": -4.61}, "HSE06-D3(BJ)": {"highest_filled": -5.47, "lowest_empty": -4.38}}, "dipole_e_Å": -0.24}, {"state": "the arriving gas", "is": "a molecule of SiH₄", "lengths_Å": {"Si145–H146": 1.48}, "stiff_vibrations_per_cm": [2237, 2242, 2243, 2244], "bonded_neighbours_Å": {"Si145": "H148 1.48, H147 1.48, H146 1.48, H149 1.48", "H146": "Si145 1.48"}, "loewdin_charges_e": {"Si145": 0.56, "H146": -0.08, "mean of all atoms": 0.05}, "homo_lumo_gap_eV": {"r²SCAN+rVV10": 8.81, "HSE06-D3(BJ)": 9.0}}, {"state": "the adsorbed complex", "is": "a minimum off the path, the lowest that was found with the gas whole, which may lie at another site", "energy_eV": -0.39, "lengths_Å": {"Si145–H146": 1.54, "H146–Ge11": 2.0, "Si145–Ge11": 3.13}, "stiff_vibrations_per_cm": [1882, 2237, 2262, 2274], "bonded_neighbours_Å": {"Ge11": "Si27 2.38, Ge23 2.43, Ge12 2.53", "Si145": "H148 1.48, H149 1.48, H147 1.48, H146 1.54", "H146": "Si145 1.54"}, "loewdin_charges_e": {"Ge11": 0.18, "Si145": 0.62, "H146": -0.08, "mean of all atoms": 0.04}, "gap_eV": {"r²SCAN+rVV10": 0.73, "HSE06-D3(BJ)": 1.1}, "dipole_e_Å": -0.02}, {"state": "the path's start", "is": "a minimum", "energy_eV": -0.35, "lengths_Å": {"Si145–Ge12": 3.85, "H146–Ge11": 1.97, "Si145–H146": 1.53}}, {"state": "the saddle", "is": "a saddle", "energy_eV": 0.2, "lengths_Å": {"Si145–Ge12": 2.71, "H146–Ge11": 1.65, "Si145–H146": 1.8}, "angles_deg": {"H146–Si145–Ge12": 81, "Si145–H146–Ge11": 119}, "imaginary_wavenumber_per_cm": 268, "stiff_vibrations_per_cm": [1632, 2133, 2192, 2227], "bonded_neighbours_Å": {"Ge11": "H146 1.65, Si27 2.38, Si145 2.98, Ge23 2.43, Ge12 2.52", "Ge12": "Si28 2.41, Si24 2.42, Si145 2.71, Ge11 2.52", "Si145": "H148 1.48, H149 1.48, H147 1.50, H146 1.80, Ge12 2.71, Ge11 2.98", "H146": "Ge11 1.65, Si145 1.80"}, "loewdin_charges_e": {"Ge11": 0.12, "Ge12": -0.19, "Si145": 0.6, "H146": -0.04, "mean of all atoms": 0.04}, "gap_eV": {"r²SCAN+rVV10": 0.74, "HSE06-D3(BJ)": 1.11}, "dipole_e_Å": -0.12}, {"state": "the path's end", "is": "a minimum", "energy_eV": -1.59, "lengths_Å": {"Si145–Ge12": 2.37, "H146–Ge11": 1.54, "Si145–H146": 4.21}, "stiff_vibrations_per_cm": [2060, 2189, 2214, 2224], "bonded_neighbours_Å": {"Ge11": "H146 1.54, Si27 2.38, Ge23 2.43, Ge12 2.49", "Ge12": "Si145 2.37, Si28 2.40, Si24 2.40, Ge11 2.49", "Si145": "H147 1.48, H148 1.48, H149 1.49, Ge12 2.37", "H146": "Ge11 1.54"}, "loewdin_charges_e": {"Ge11": 0.08, "Ge12": -0.06, "Si145": 0.46, "H146": -0.01, "mean of all atoms": 0.04}, "gap_eV": {"r²SCAN+rVV10": 0.74, "HSE06-D3(BJ)": 1.12}, "dipole_e_Å": -0.17}]}, "structures": {"about": "Positions in Å of the reacting groups and the atoms that hold them, with the vacuum along +z. The slab is periodic in its plane, so two bonded atoms may be printed a cell apart. The minima and saddles are r²SCAN+rVV10's.", "the path's start": "Ge11 8.63 7.74 14.89; Ge12 11.06 7.69 15.59; Ge23 7.79 5.65 13.99; Si24 11.44 5.86 13.98; Si27 7.84 9.77 13.93; Si28 11.44 9.49 13.96; Si145 8.10 7.90 18.03; H146 7.62 7.84 16.58; H147 6.86 8.03 18.83; H148 8.80 6.63 18.30; H149 8.98 9.07 18.17", "the saddle": "Ge11 8.48 7.73 14.95; Ge12 10.96 7.69 15.38; Ge23 7.79 5.61 13.98; Si24 11.44 5.80 13.95; Si27 7.84 9.79 13.93; Si28 11.45 9.56 13.93; Si145 9.59 7.77 17.71; H146 8.19 7.77 16.58; H147 8.38 7.85 18.59; H148 10.20 6.46 18.04; H149 10.36 8.99 18.05", "the path's end": "Ge11 8.35 7.75 15.21; Ge12 10.83 7.69 15.22; Ge23 7.81 5.70 14.01; Si24 11.43 5.77 13.91; Si27 7.85 9.72 13.96; Si28 11.44 9.59 13.89; Si145 12.01 7.71 17.28; H146 7.85 7.76 16.66; H147 11.70 8.95 18.03; H148 11.65 6.52 18.09; H149 13.47 7.67 16.98"}, "run_times": ["relaxations with the learned potential PET-MAD and D3(BJ) (144 atoms): 39 s on 8 vCPUs (AMD EPYC).", "r²SCAN+rVV10 relaxation in our DFT code, with the learned potential PET-MAD choosing the steps, 7 runs (144 to 149 atoms): 60 to 197 s each on 16 vCPUs (AMD EPYC).", "r²SCAN+rVV10 single point in our DFT code, with a search for lower electronic states, 10 runs (144 to 149 atoms): 172 to 338 s each on 16 vCPUs (AMD EPYC, Intel Xeon).", "search for the step's paths with the learned potential PET-MAD and D3(BJ), 2 runs (149 to 163 atoms): 1,988 to 4,919 s each on 16 vCPUs (AMD EPYC).", "r²SCAN+rVV10 relaxation of a molecule in our DFT code, with the learned potential PET-MAD choosing the steps (5 atoms): 19 s on 8 vCPUs (AMD EPYC).", "r²SCAN+rVV10 single point of a molecule in our DFT code, with a search for lower electronic states (5 atoms): 20 s on 8 vCPUs (AMD EPYC).", "r²SCAN+rVV10 search for saddles and their ends in our DFT code, with the learned potential PET-MAD choosing the steps (149 atoms): 1,462 s on 16 vCPUs (AMD EPYC).", "rev-vdW-DF2 single point of a molecule in our DFT code, with a search for lower electronic states (5 atoms): 10 s on 8 vCPUs (AMD EPYC).", "RPBE single point of a molecule in our DFT code, with a search for lower electronic states (5 atoms): 6 s on 8 vCPUs (AMD EPYC).", "HSE06-D3(BJ) single point of a molecule in our DFT code, with a search for lower electronic states (5 atoms): 15 s on 8 vCPUs (AMD EPYC).", "rev-vdW-DF2 single point in our DFT code, with a search for lower electronic states (144 atoms): 107 s on 16 vCPUs (AMD EPYC).", "RPBE single point in our DFT code, with a search for lower electronic states (144 atoms): 88 s on 16 vCPUs (AMD EPYC).", "HSE06-D3(BJ) single point in our DFT code, with a search for lower electronic states (144 atoms): 26 s on one H200.", "rev-vdW-DF2 single points on 3 structures in our DFT code, with a search for lower electronic states (149 atoms): 356 s on 16 vCPUs (AMD EPYC).", "RPBE single points on 3 structures in our DFT code, with a search for lower electronic states (149 atoms): 261 s on 16 vCPUs (AMD EPYC).", "HSE06-D3(BJ) single points on 3 structures in our DFT code, with a search for lower electronic states (149 atoms): 72 s on one H200.", "r²SCAN+rVV10 force constants by finite differences in our DFT code, 4 runs (144 to 149 atoms): 684 to 1,448 s each on 16 vCPUs (AMD EPYC).", "r²SCAN+rVV10 force constants by finite differences in our DFT code (5 atoms): 48 s on 8 vCPUs (AMD EPYC)."]}